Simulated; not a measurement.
{"title": "Diffusion of K through orthorhombic MoN, by Mo vacancies", "series": ["Guests in orthorhombic MoN, on the Mo site", "K in conducting nitrides, on a metal's site"], "method": "Plane-wave PAW DFT in our DFT code, in a neutral periodic cell of the ideal crystal, of fixed size, at 0 K, with no zero-point energy or spin–orbit coupling. The learned potential PET-OMat-S 1.0 proposed starting structures, and gives none of the values. r²SCAN relaxed them with quicker settings: a 2×2×2 k-mesh, a smearing of 0.2 eV, coarser grids, larger cores for a host's late metals, and plane waves that fade out around 390 eV. r²SCAN's energies are single points at those structures, on a 7×7×6 mesh (interpolated from a coarser one) with that cutoff at 510 eV and a search for lower electronic and magnetic states, and are extrapolated from a smearing of 0.1 eV to none. PBEsol, RPBE and optB86b-vdW gave single points on the coarse mesh, with spin only where r²SCAN has moments and with those structures stretched to each one's own lattice, and take r²SCAN's correction for the mesh.", "search": "The potential found 20 forms and tried 107 paths between them. r²SCAN then made 18 relaxations, screened the saddles that could matter by single points, and made 11 climbing-image elastic bands, from bent starts. No saddle's vibrations were calculated. The search allows one vacancy, within 4.8 Å of the guest, and at most one host atom on a wrong site, so it leaves out clusters of vacancies. This is diffusion through the perfect lattice, while in a real film grain boundaries are often much faster.", "definitions": "The migration barrier is the highest saddle of the lowest path found on which the guest can travel without end, over the defect's lowest form. The pair has to travel as a whole, so the vacancy must also get round the guest, or leave it and come back. A binding energy is positive where the two attract. The activation energies are the highest saddle over the lone guest on its site, with and without the cost of making the vacancy, and hold at low temperature while few guests are paired. But where a vacancy costs less than the binding energy, most guests on these sites are paired in equilibrium, so the one with equilibrium vacancies counts from the pair, and equals the migration barrier. Clusters aren't allowed for. A guest that prefers another sort of site has to pay that difference too. A removed host atom goes to a reservoir at either of two limits. Each is where the host meets that pure element (body-centred cubic Mo; N₂ gas) or, if that comes first, where the other element's vacancies cost nothing. Each method has its own limits, which are named as in r²SCAN. These are outer bounds, which ignore antisites, the host's other compounds and any that the guest would form. A relaxation volume is by how much the defect would swell the crystal at a fixed shape (which the bulk modulus also assumes), and directions are on the conventional cell's three axes.", "known_errors": "Against measurements, the main method's activation energies with equilibrium vacancies, taken at a pure element's chemical potential or midway between the two and not at these records' narrower limits, were 51% off on average (2.25 eV, and at worst 101% too high, for Mo in MoSi₂) for 10 cases in TiC, ZrC, NbC, NiAl, MoSi₂, TiSi₂, CoSi₂ and TiN, and 9 were too high. That misses our mark for the values. The other functionals erred alike. The cell's size and the search's limits explain a part. The rest, which wasn't tested, is probably that real samples are off stoichiometry, and diffuse by clusters of defects or along boundaries. So diffusion in a real film may be many decades faster. The barrier wasn't checked apart from the other terms. In tests, a final mesh 1.6 times as dense moved 9 barriers by 0.01 eV on average (0.4% of their size, and 0.03 eV at most), and 21 vacancies' formation energies by 0.03 eV on average (1.4% of their size, and 0.13 eV at most). Cells of twice the size moved 14 barriers by 0.09 eV on average (3.0% of their size, and 0.39 eV at most), and 12 vacancies' formation energies by 0.07 eV on average (2.3% of their size, and 0.29 eV at most). VASP in our DFT code's place moved 7 barriers by 0.01 eV on average (0.3% of their size, and 0.02 eV at most), and 4 vacancies' formation energies by 0.01 eV on average (0.3% of their size, and 0.02 eV at most). The search can miss a lower path or form. Of 53 routes that a test searched again, twice as hard and with other potentials, 4 ended with a saddle or a resting form over 0.1 eV lower, and 2 with one that much higher, by up to 23% of the barrier. Binding energies are less sure in proportion. The denser mesh moved 7 of them by 0.03 eV on average (9% of their size, and 0.06 eV at most), and the larger cells moved 10 by 0.04 eV (10%, and 0.14 eV at most).", "doubts": ["Some of these results are doubtful; see the notes after them."], "host": {"name": "orthorhombic MoN", "structure": "MnP type, a distortion of the NiAs stacking, as a model of the hexagonal δ phase, which is unstable at 0 K in r²SCAN", "space_group": "Pnma (62)", "r²SCAN lattice constants, Å": [5.619, 2.854, 5.016], "r²SCAN bulk modulus, GPa": 355, "supercell": "96 sites, at least 10.24 Å from their images", "formation energy, eV per atom": {"r²SCAN": -0.51, "PBEsol": -0.61, "RPBE": -0.22, "optB86b-vdW": -0.59}, "r²SCAN mean Bader charges, e": {"Mo": 1.48, "N": -1.48}, "r²SCAN chemical potentials, in eV from the pure elements'": {"Mo-rich": {"Mo": 0.0, "N": -1.03}, "N-rich": {"Mo": -1.03, "N": 0.0}}}, "values": {"migration barrier, eV": {"r²SCAN": 2.92, "PBEsol": 3.16, "RPBE": 2.9, "optB86b-vdW": 3.03}, "vacancy's formation energy, eV": {"against pure Mo": {"r²SCAN": 1.04, "PBEsol": 1.07, "RPBE": 0.53, "optB86b-vdW": 1.07}, "Mo-rich": {"r²SCAN": 1.04, "PBEsol": 1.07, "RPBE": 0.53, "optB86b-vdW": 1.07}, "N-rich": {"r²SCAN": 0.01, "PBEsol": 0.0, "RPBE": 0.09, "optB86b-vdW": 0.0}}, "activation energy with equilibrium vacancies, eV": {"Mo-rich": {"r²SCAN": 2.97, "PBEsol": 3.59, "RPBE": 2.9, "optB86b-vdW": 3.41}, "N-rich": {"r²SCAN": 2.92, "PBEsol": 3.16, "RPBE": 2.9, "optB86b-vdW": 3.03}}, "binding energy of the lowest pair, eV": {"r²SCAN": 0.98, "PBEsol": 0.64, "RPBE": 0.87, "optB86b-vdW": 0.7}, "activation energy at a fixed concentration of vacancies, eV": {"r²SCAN": 1.94, "PBEsol": 2.52, "RPBE": 2.04, "optB86b-vdW": 2.33}, "r²SCAN binding energy of a pair 4.04 Å apart, partly with the quicker settings, eV": -0.02, "the path's highest hop that moves the guest": {"in which": "the guest moves 1.56 Å", "its top over the lowest pair, eV": {"r²SCAN": 0.07, "PBEsol": 0.13, "RPBE": 0.05, "optB86b-vdW": 0.12}}, "directions": "That barrier is for travel along [0 1 0] or any equivalent. A vacancy that goes further than 4.8 Å from the guest wasn't tried, and might open more directions at that barrier.", "migration barrier within the (1 0 0) plane or any equivalent (an upper bound), eV": {"r²SCAN": 3.44, "PBEsol": 3.37, "RPBE": 3.18, "optB86b-vdW": 3.28}, "migration barrier in all three dimensions (an upper bound), eV": {"r²SCAN": 3.73, "PBEsol": 3.8, "RPBE": 3.57, "optB86b-vdW": 3.71}, "agreement": "r²SCAN, PBEsol, RPBE and optB86b-vdW put the migration barrier from 2.90 to 3.16 eV, a spread of 9% of r²SCAN's value."}, "rates": {"about": "Each is log₁₀ of a rate in s⁻¹, as ν exp(−E/kT) with that functional's energy. ν is 6.7 THz, the frequency in a sine-shaped well of the limiting hop's r²SCAN height, length and mass. That leaves out the entropy and the number of equivalent hops, which can add two or more decades, and an error of 0.1 eV is 0.75 decades at 400 °C.", "one pair's passages over the highest saddle": {"100 °C": {"r²SCAN": -26.6, "PBEsol": -29.9, "RPBE": -26.4, "optB86b-vdW": -28.1}, "400 °C": {"r²SCAN": -9.0, "PBEsol": -10.8, "RPBE": -8.9, "optB86b-vdW": -9.9}, "800 °C": {"r²SCAN": -0.9, "PBEsol": -2.0, "RPBE": -0.8, "optB86b-vdW": -1.4}}}, "the lowest form, in r²SCAN": {"form": "The guest is on a site of Mo, 0.53 Å from its centre. Empty site: Mo (2.1 Å from the guest).", "guest's nearest atoms' distances, Å": {"N": [2.28, 2.3, 2.39, 2.41, 2.63, 2.73], "Mo": [2.74, 2.81, 2.9, 2.94]}, "guest's Bader charge, e": 0.68, "guest's Bader volume, Å³": 12.4, "guest's moment, μB": 0.0, "relaxation volume, Å³": 4.6, "atoms around the guest (x y z from it, Å)": "N -1.85 -1.31 0.24; N 1.93 0.39 1.18; N 1.41 -1.21 -1.51; N -1.57 1.80 0.32; N 1.37 1.73 -1.43; N -1.40 0.30 -2.32; Mo 0.00 1.91 1.97; Mo -0.02 -2.75 -0.54; Mo 2.79 0.28 -0.77; Mo -2.82 0.36 -0.74; N -1.32 0.34 2.76; N 1.44 -2.52 1.04; Mo -0.02 3.17 -0.44; Mo 0.02 -1.17 -3.20"}, "the highest saddle, in r²SCAN": {"on a hop in which": "an atom of Mo moves 1.81 Å", "that atom's nearest atoms' distances, Å": {"N": [1.94, 1.96, 2.02, 2.44]}, "guest's nearest atoms' distances, Å": {"N": [2.31, 2.37, 2.38, 2.39, 2.45, 2.55], "Mo": [2.6, 2.88, 2.91, 2.92]}, "guest's Bader charge, e": 0.66, "guest's Bader volume, Å³": 12.0, "guest's moment, μB": 0.02, "relaxation volume, Å³": 7.0, "atoms around the guest (x y z from it, Å)": "N 1.68 1.52 -0.46; N 1.66 -1.64 -0.41; N -2.01 -0.13 -1.27; N -1.44 1.39 1.31; N -1.40 -1.54 1.30; N 1.40 -0.09 2.13; Mo -0.57 -0.66 -2.45; Mo 2.82 -0.07 0.57; Mo -2.84 -0.10 0.62; Mo 0.01 2.90 0.28; Mo 0.00 -3.04 0.28; N 1.31 -0.08 -2.94; Mo -0.04 1.28 3.05; N -1.48 2.72 -1.22; Mo -0.03 -1.44 3.02; N -1.37 -2.79 -1.30"}, "path": {"about": "Energies here are r²SCAN's with the quicker settings, over form A, which is the lowest with the final ones. These hops can be repeated without end, and each round advances the guest by 1.43 Å along [0 1 0] on average.", "forms": {"A": {"energy, eV": 0.0, "form": "The guest is on a site of Mo, 0.53 Å from its centre. Empty site: Mo (2.1 Å from the guest)."}, "B": {"energy, eV": 2.35, "form": "The guest is on a site of Mo, 0.34 Å from its centre. Empty or shared sites: Mo (2.4 Å from the guest), Mo (2.4 Å from the guest). An atom of Mo (2.7 Å from the guest) lies off the sites, 1.96 Å from an atom of N."}}, "hops": [{"from": "A", "to": "B", "in which": "an atom of Mo moves 1.81 Å", "top, eV": 2.91}, {"from": "B", "to": "A", "in which": "an atom of Mo moves 1.81 Å", "top, eV": 2.91}, {"from": "A", "to": "A", "in which": "the guest moves 1.56 Å", "top, eV": 0.1}]}, "notes_on_the_results": {"doubts": ["With the quicker settings the perfect supercell distorts by itself, and gains 0.07 eV. Its defects may distort it differently, so their energies are uncertain by about that much.", "The final run for another saddle fell 0.16 eV into another electronic or magnetic state, and the atoms weren't relaxed again."]}, "run_times": ["r²SCAN relaxation of the perfect supercell, in our DFT code (96 atoms): 48 s on 16 vCPUs (AMD EPYC).", "r²SCAN single points at the full cutoff, on the fine mesh with a search for lower electronic states, and on the coarse mesh, in our DFT code, 2 runs (95 to 96 atoms): 509 to 607 s each on 16 vCPUs (AMD EPYC).", "single points in PBEsol, RPBE, optB86b-vdW, in our DFT code, 2 runs (95 to 96 atoms): 63 to 98 s each on 8 vCPUs (AMD EPYC).", "relaxations of a reference crystal or molecule in each functional, in our DFT code, 8 runs (1 to 8 atoms): 6 to 66 s each on 8 vCPUs (AMD EPYC).", "a search for forms and paths with the learned potential PET-OMat-S 1.0, which only proposes structures (95 atoms): 1,068 s on 8 vCPUs (AMD EPYC).", "a stretch of the search for the lowest path, which is many r²SCAN relaxations and elastic bands, in our DFT code (95 atoms): 228 s on one H100.", "r²SCAN single points at the full cutoff, on the fine mesh with a search for lower electronic states, and on the coarse mesh, in our DFT code, 8 runs (95 to 96 atoms): 30 to 52 s each on one H100.", "single points in PBEsol, RPBE, optB86b-vdW, in our DFT code, 2 runs (95 to 96 atoms): 10 to 124 s each on one H100.", "a search for single sites' forms with the learned potential PET-OMat-S 1.0, which only proposes structures, 2 runs (95 to 96 atoms): 39 to 493 s each on 4 vCPUs (AMD EPYC, Intel Xeon).", "r²SCAN relaxations of one site, in our DFT code, 2 runs (95 to 96 atoms): 68 to 108 s each on 8 vCPUs (AMD EPYC, AMD EPYC 9755)."]}